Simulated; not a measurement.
{"formula": "MgCoGeO4", "space_group": "Imma", "property": "electric field gradients and quadrupole couplings", "method": {"name": "r²SCAN+U (U = 2.3 eV on Co)", "program": "dft", "known_error": "In our tests on 74 crystals, none a known magnet or with a U, 83 quadrupole couplings lay typically 10% from the measured ones, but small ones can be far off, and in four salts with nearly degenerate d orbitals Fe's Mössbauer splittings were mostly 1.6 to 3 times too large."}, "notes": ["The gradients are for atoms at rest. Vzz is the tensor's principal value of largest size. A coupling is the size of eQVzz/h, for the isotope's tabulated quadrupole moment Q (Stone, IAEA, INDC(NDS)-0833, 2021). A site's number counts its element's sites in the structure's order.", "The gradients are those of the magnetic state, whose order, uneven filling of the orbitals or slight distortion can give a site a gradient or an asymmetry that the structure's symmetry forbids. Where it makes a site's atoms differ, the largest is given. An NQR line leaves out the hyperfine field of that order, which would split it.", "The remaining notes are on the crystal's structure and ground state.", "In our tests on oxides, the gap in r²SCAN with a U missed measured ones by 0.5 eV on average, and was about as often too wide as too narrow.", "r²SCAN+U can choose the wrong magnetic order, or give one to a crystal that really has none."], "caution": "The crystal's structure or ground state is in some doubt; see the notes after the results.", "values": {"sites": {"Mg": {"Vzz_1e21_V_per_m2": -0.84, "asymmetry": 0.09, "isotope": "25Mg", "quadrupole_coupling_size_MHz": 4.02, "highest_NQR_line_MHz": 1.2}, "Co": {"Vzz_1e21_V_per_m2": -12.0, "asymmetry": 0.38, "Vzz_axis": "at 68° to its shortest bond (to O)", "isotope": "59Co", "quadrupole_coupling_size_MHz": 122, "highest_NQR_line_MHz": 25.7}, "Ge": {"Vzz_1e21_V_per_m2": -8.27, "asymmetry": 0.39, "isotope": "73Ge", "quadrupole_coupling_size_MHz": 39.2, "highest_NQR_line_MHz": 6.45}, "O1": {"Vzz_1e21_V_per_m2": -5.87, "asymmetry": 0.64, "isotope": "17O", "quadrupole_coupling_size_MHz": 3.63, "highest_NQR_line_MHz": 1.02}, "O2": {"Vzz_1e21_V_per_m2": 6.48, "asymmetry": 0.08, "isotope": "17O", "quadrupole_coupling_size_MHz": 4.01, "highest_NQR_line_MHz": 1.2}}}, "structure": {"cell": {"a": 5.84, "b": 5.854, "c": 8.58}, "sites": [["Mg", "4e", 0, 0.25, 0.611], ["Co", "4a", 0, 0, 0], ["Ge", "4c", 0.25, 0.25, 0.25], ["O", "8h", 0, 0.0278, 0.2499], ["O", "8i", 0.2409, 0.25, 0.0339]], "relaxed_in": "r²SCAN+U (U = 2.3 eV on Co)", "starting_structure": "a calculated one from the Alexandria database"}, "ground_state": {"method": "r²SCAN+U", "program": "dft", "energy_above_hull_meV_per_atom": 38, "magnetic_order": "antiferromagnetic"}, "notes_on_the_results": {"notes": ["By Löwdin's projections, Co's d orbitals hold 7.27 electrons, and dxy + dx²−y² − (dxz + dyz)/2 − dz² is −0.49, with z along the axis of Vzz. These counts move charge from anions to cations, so they compare only between sites with like neighbours, and to about 0.03 electron. A positive imbalance makes Vzz more positive, but uneven p orbitals, which aren't counted, often outweigh it.", "The remaining notes are on the crystal's structure and ground state.", "The electrons with a U may settle in several states, and this is the lowest that a search found in this cell."]}, "run_times": {"this_property": ["r²SCAN+U single point with electric field gradients (28 atoms, 150 k-points, spin-polarised): 51 s on 16 vCPUs (AMD EPYC).", "r²SCAN+U single point (28 atoms, 150 k-points, spin-polarised): 40 s on 16 vCPUs (AMD EPYC).", "Together these used 24 vCPU-minutes."]}}